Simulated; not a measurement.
{"formula": "HgSnCl2", "space_group": "R-3m", "property": "Mössbauer parameters", "of": {"nucleus": "119Sn"}, "method": {"name": "r²SCAN+rVV10", "program": "dft", "known_error": "In our tests its isomer shifts missed 27 measured ones by 0.12 mm/s on average, and its splittings were typically a quarter off, and too large for tin(II)."}, "notes": ["The parameters are for atoms at rest. Velocities are for the γ ray of 23.87 keV. The splitting has the sign of eQVzz, for the excited level's tabulated quadrupole moment Q of −132 mb (Stone, IAEA, INDC(NDS)-0833, 2021).", "The isomer shift is against CaSnO₃ or SnO₂, from the density at the nucleus by a straight line that is fitted to the measured shifts of 27 sites. How well it ranks similar crystals hasn't been tested.", "Spin–orbit coupling is left out, which can move the gradients at and beside Hg and Sn. In our tests it moved some heavy elements' by next to nothing, and Bi's in Bi₂Se₃ by over half.", "The remaining notes are on the crystal's structure and ground state.", "The gap of a halide in r²SCAN+rVV10 is typically 25 to 35% too narrow, by our tests."], "values": {"sites": {"Sn": {"isomer_shift_mm_per_s": 4.41, "quadrupole_splitting_mm_per_s": -0.26, "Vzz_1e21_V_per_m2": 3.09, "asymmetry": 0, "Vzz_axis": "along c"}}}, "structure": {"cell": {"a": 4.148, "c": 26.133}, "sites": [["Hg", "3a", 0, 0, 0], ["Sn", "3b", 0, 0, 0.5], ["Cl", "6c", 0, 0, 0.2257]], "relaxed_in": "r²SCAN+rVV10", "starting_structure": "a calculated one from the Alexandria database"}, "ground_state": {"method": "r²SCAN+rVV10", "program": "dft", "energy_above_hull_meV_per_atom": 173, "magnetic_order": "none"}, "notes_on_the_results": {"notes": ["By Löwdin's projections, Sn's valence shell holds 1.98 s and 1.31 p electrons, of which the p orbital along the axis of Vzz holds 0.41 electrons, and the two across it 0.45 each on average. These counts move charge from anions to cations, so they compare only between sites with like neighbours, and to about 0.03 electron. In our tests an imbalance of under 0.2 electron followed the gradient poorly. In a few test crystals an s electron was worth about +3.6 mm/s of shift, and a p electron −0.4."]}, "run_times": {"this_property": ["r²SCAN+rVV10 single point with electric field gradients (4 atoms, 392 k-points): 14 s on 4 vCPUs (Intel Xeon).", "r²SCAN+rVV10 single point (4 atoms, 392 k-points): 10 s on 4 vCPUs (Intel Xeon).", "Together these used 96 vCPU-seconds."]}}